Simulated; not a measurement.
{"formula": "Na7PaS6", "space_group": "R3", "property": "refractive index and optical absorption", "method": {"name": "r²SCAN by independent particles, moved to HSE06's gap, without excitons, local fields, phonons or spin–orbit coupling", "program": "dft", "known_error": "In our tests on 54 crystals with direct gaps over 1.2 eV, it missed the refractive index measured below the gap by 3% on average, while Abbe numbers were about a quarter too high, and absorption near the edge was often only half the measured."}, "notes": ["If p, d or f levels of Pa form a band edge, spin–orbit coupling mixes them, which can brighten a weak or forbidden transition, though not one that parity forbids. r²SCAN misplaces the f levels of Pa, so the transitions from or to them are unreliable.", "The onsets share the error of HSE06's gap. In our three tests on gaps that end in an empty f level, HSE06 without spin–orbit coupling lay 0 to 1.1 eV above the measured optical gap.", "Coordinates of k are in the reciprocal axes of the conventional cell.", "The remaining notes are on the crystal's structure and ground state.", "Few compounds of Pa have been made, so a missing competing phase is likelier than usual.", "The gap in r²SCAN is typically 20 to 30% too narrow, by our tests.", "With spin–orbit coupling a gap in r²SCAN is usually too narrow, so it needn't be nearer the real one than the gap without."], "caution": "Some of these results are doubtful; see the notes after them.", "structure": {"cell": {"a": 7.846, "c": 19.103}, "sites": [["Na", "3a", 0, 0, 0], ["Na", "9b", 0.0104, 0.388, 0.4508], ["Na", "9b", 0.0164, 0.7356, 0.568], ["Pa", "3a", 0, 0, 0.3419], ["S", "9b", 0.0545, 0.6725, 0.086], ["S", "9b", 0.0636, 0.3608, 0.9318]], "relaxed_in": "r²SCAN", "starting_structure": "a calculated one from the Alexandria database"}, "values": {"refractive_index_at_long_wavelengths": 1.98, "electronic_permittivity": 3.9, "refractive_index_at_589_nm": 2.07, "refractive_index_at_589_nm_by_polarisation": {"across c": 2.07, "along c": 2.05}, "birefringence_at_long_wavelengths": 0.022, "birefringence_at_589_nm": 0.026, "abbe_number": 14, "onset_of_direct_absorption_at_1_per_μm_eV": 3.61, "onset_above_band_gap_eV": 0.26, "onset_of_direct_absorption_at_10_per_μm_eV": 3.66, "direct_absorption_at_589_nm_per_μm": 0, "efficiency_of_an_ideal_solar_cell_0.5_μm_thick_by_direct_absorption_percent": 1.1}, "ground_state": {"method": "r²SCAN", "program": "dft", "energy_above_hull_meV_per_atom": 51, "magnetic_order": "none"}, "notes_on_the_results": {"notes": ["Every transition is moved up by 1.12 eV, which makes the least direct gap 3.37 eV, as in HSE06. The band gap in HSE06 is 3.35 eV, and without phonons nothing is absorbed between the two.", "The transition across r²SCAN's least direct gap, at a point near k = (0.07, 0.34, 0.56), is forbidden or nearly so: its Kane energy 2|p|²/m is under 0.01 eV. The first transition at that point whose mean Kane energy is 1 eV or more lies 2.61 eV higher.", "The polarisations' onsets lie close together: their spread, from where one reaches 1 per μm to where all do, is 0.02 eV.", "Up to 10 eV, the mean ε₂, smoothed by 0.1 eV, has peaks of 3.1 at 3.8 eV, 3.1 at 4.2 eV, 7.4 at 6.1 eV and 4.9 at 9.1 eV.", "Spin–orbit coupling, which is left out, narrows the least direct gap by 0.18 eV, and may move the onsets by as much."]}, "run_times": {"this_property": ["HSE06 single point with band energies (14 atoms, 3×3×3 k-mesh, bands at 5 k-points): 60 s on 16 vCPUs (Intel Xeon).", "r²SCAN single point with independent-particle optics (14 atoms, 4×4×4 k-mesh, 131 bands, k·p interpolation between the k-points): 83 s on 4 vCPUs (Intel Xeon).", "r²SCAN single point with independent-particle optics (14 atoms, 4×4×4 k-mesh, 1 k-point for the optics, 37 empty bands): 42 s on 4 vCPUs (Intel Xeon).", "Together these used 24 vCPU-minutes."]}}